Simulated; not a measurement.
{"formula": "InSn2I5", "space_group": "I4/mcm", "property": "lattice thermal conductivity", "of": {"temperature_K": 300}, "method": {"name": "harmonic phonons by finite displacements in r²SCAN+rVV10", "program": "Our DFT code for the forces and phonopy 4.13 for the interpolation, with our own scripts for the force constants and sums", "known_error": "In our tests of r²SCAN, 11 of 136 crystals with a measured structure had an imaginary mode, and in 7 crystals whose lowest mode was at 20i to 73i cm⁻¹, VASP's lay within 9 cm⁻¹ of it."}, "notes": ["Wavevectors q are in the reciprocal axes of the conventional cell.", "The values leave out spin–orbit coupling.", "The remaining notes are on the crystal's structure and ground state.", "The gap of a halide in r²SCAN+rVV10 is typically 25 to 35% too narrow, by our tests.", "With spin–orbit coupling a gap in r²SCAN+rVV10 is usually too narrow, so it needn't be nearer the real one than the gap without."], "structure": {"cell": {"a": 8.766, "c": 15.226}, "sites": [["In", "4a", 0, 0, 0.25], ["Sn", "8h", 0.1724, 0.6724, 0], ["I", "4c", 0, 0, 0], ["I", "16l", 0.159, 0.659, 0.3584]], "relaxed_in": "r²SCAN+rVV10", "starting_structure": "a calculated one from the Materials Project"}, "values": {"conductivity_W_per_m_K": null}, "ground_state": {"method": "r²SCAN+rVV10", "program": "our DFT code", "energy_above_hull_meV_per_atom": 12, "magnetic_order": "none"}, "notes_on_the_results": {"notes": ["No conductivity was calculated, since the Boltzmann equation needs every phonon to be real.", "There are imaginary modes at 3 of the 4 wavevectors that were calculated. The lowest calculated mode is 30i cm⁻¹ at q = (1/2, 1/2, 0). It has 90% of its kinetic energy on Sn, and moves the atoms mostly perpendicular to c. Sn moves furthest. So the crystal would distort at 0 K, unless zero-point motion prevents it. Heat can make such a structure stable, which harmonic phonons can't show."]}, "run_times": {"this_property": ["Our DFT code, r²SCAN+rVV10 single point (16 atoms, 4×4×4 k-mesh): 27 s on 4 vCPUs (AMD EPYC).", "Our DFT code, r²SCAN+rVV10 single point, 35 runs: from 25 s (16 atoms, 4×4×4 k-mesh) to 85 s (32 atoms, 32 k-points) on 16 vCPUs, summing to 28 min.", "Our DFT code, r²SCAN DFPT permittivity and Born charges with their ground state (16 atoms, 3×3×3 k-mesh, further k-points of its own for the field's response): 47 s on 16 vCPUs (AMD EPYC).", "phonopy, phonon spectrum and thermal properties from given force constants (16 atoms): 3 s on 4 vCPUs (AMD EPYC).", "phonopy, phonon density of states from given force constants (16 atoms): 2 s on 4 vCPUs (AMD EPYC).", "Together these used 7.8 vCPU-hours."]}}